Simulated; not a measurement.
{"formula": "Sc3Mg", "space_group": "P4/mmm", "property": "plasma frequency and Fermi velocity", "method": {"name": "r²SCAN", "program": "The DFT code and BoltzTraP2 26.3.1", "known_error": "In our tests on 28 metals, its plasma frequencies missed the measured ones by 13% in the median and were mostly too high, most of all in the magnets Fe and FeSn, at 1.7 and 2.6 times the measured."}, "notes": ["BoltzTraP2 interpolated the bands from 480 irreducible k-points. The sums over the Fermi surface are at 300 K, without spin–orbit coupling. The plasma frequency is Drude's, unscreened. All electrons are taken to have one mean free path λ, which isn't calculated. Correlations that make electrons heavier are left out.", "These are the figures of the magnetic order that is given, and can change much with that order.", "The remaining notes are on the crystal's structure and ground state.", "r²SCAN can give a metal moments that are too large, or that the real one lacks, and can choose the wrong order."], "caution": "The crystal's structure or ground state is in some doubt; see the notes after the results.", "structure": {"cell": {"a": 3.333, "c": 8.806}, "sites": [["Sc", "1a", 0, 0, 0], ["Sc", "2h", 0.5, 0.5, 0.2547], ["Mg", "1b", 0, 0, 0.5]], "relaxed_in": "r²SCAN", "starting_structure": "a calculated one from the Alexandria database"}, "values": {"plasma_frequency_eV": 2.68, "rms_fermi_velocity_1e5_m_per_s": 3.24, "resistivity_times_mean_free_path_1e-16_ohm_m2": 24.9, "lowest_plasma_frequency_eV": 2.43, "highest_plasma_frequency_eV": 2.79, "resistivity_times_mean_free_path_along_best_axis_1e-16_ohm_m2": 24.4, "resistivity_times_mean_free_path_along_worst_axis_1e-16_ohm_m2": 26.1, "spin_polarisation_of_current_percent": -37}, "ground_state": {"method": "r²SCAN", "program": "dft", "energy_above_hull_meV_per_atom": 23, "magnetic_order": "ferromagnetic"}, "notes_on_the_results": {"notes": ["The plasma frequency is 2.79 eV in the ab plane and 2.43 along c, with a root mean square of 2.68.", "The resistivity times λ is 24.4 × 10⁻¹⁶ Ω m² in the ab plane and 26.1 along c, with a harmonic mean of 24.9.", "The mean plasma frequency is 1.50 eV for the majority spin and 2.22 eV for the minority spin, which add in squares. In these sums the two spins have 0.34 and 0.30 states per eV and atom, with root-mean-square velocities of 2.51 and 3.89 × 10⁵ m/s. With one relaxation time, the current's spin polarisation is 37%, in favour of the minority spin.", "The remaining notes are on the crystal's structure and ground state.", "Learned potentials relaxed some other structures of this formula and put them higher, and DFT didn't calculate them, so one may still be lower."]}, "run_times": {"this_property": ["r²SCAN single point with band energies, 5 runs (4 atoms, 2,352 k-points, spin-polarised): from 14 s (bands at 84 k-points) to 19 s (bands at 192 k-points) on 16 vCPUs (AMD EPYC), summing to 85 s.", "BoltzTraP2, band interpolation and Boltzmann transport, 3 runs (4 atoms, 10 bands): from 5 s (84 irreducible k-points) to 6 s (480 irreducible k-points) on 4 vCPUs (AMD EPYC), summing to 16 s.", "Together these used 24 vCPU-minutes."]}}